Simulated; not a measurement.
{"formula": "Gd3CO2", "space_group": "Immm", "property": "band gap", "method": {"name": "HSE06, without phonons or spin–orbit coupling", "program": "dft", "known_error": "In our tests HSE06 left no gap in two magnets that are measured to have one of about 1 eV or more."}, "notes": ["The calculation keeps the crystal's symmetry, so it could miss a gap that needs orbitals or charges to order, or atoms to pair.", "The remaining notes are on the crystal's structure and ground state.", "Without a U, r²SCAN can turn an insulating oxide or halide with moments into a metal.", "r²SCAN can choose the wrong magnetic order in a metal."], "structure": {"cell": {"a": 3.537, "b": 4.966, "c": 10.536}, "sites": [["Gd", "2a", 0, 0, 0], ["Gd", "4i", 0, 0, 0.3369], ["C", "2d", 0.5, 0, 0.5], ["O", "4j", 0.5, 0, 0.1634]], "relaxed_in": "r²SCAN", "starting_structure": "a guess, made by putting other elements into another crystal's structure, and relaxing or resizing it with learned potentials"}, "values": {"band_gap_eV": 0.0}, "ground_state": {"method": "r²SCAN", "program": "dft", "energy_above_hull_meV_per_atom": 0, "band_gap_eV": 0.0, "magnetic_order": "antiferromagnetic"}, "run_times": {"this_property": ["HSE06 single point with band energies, 2 runs (12 atoms, 96 k-points, bands at 8 k-points, spin-polarised): 92 s to 2.0 min each on 16 vCPUs (Intel Xeon).", "PBEsol+U single point, 2 runs (12 atoms, 18 k-points, spin-polarised): 9 to 23 s each on 4 vCPUs (Intel Xeon).", "PBEsol+U search for the lowest filling of the orbitals (12 atoms, 18 k-points, spin-polarised, light settings): 33 s on 4 vCPUs (Intel Xeon).", "Together these used 62 vCPU-minutes."]}}